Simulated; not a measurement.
{"formula": "Ca2PdZn6", "space_group": "P-3m1", "property": "optical response and colour of a metal", "method": {"name": "r²SCAN", "program": "dft", "known_error": "In our tests on 21 metals, its reflectance near 633 nm missed the measured one by 4 percentage points in the median, but by 19 to 28 in copper, TiN and AuAl₂, and in an earlier test by 38 in VN."}, "notes": ["The spectrum is that of independent particles, without local fields or spin–orbit coupling. The free electrons' damping isn't calculated, but taken as 0.1 eV. The transitions between bands are smeared by 0.1 eV, and their lifetimes, which would smooth peaks and dips, are left out.", "A reflectance is a flat surface's at normal incidence, and the colour is that of its mirror reflection in daylight. They and ε are means over polarisations. The film is free-standing and has that mean ε, and the sunlight is AM1.5G. The sphere is far smaller than the wavelength, and a value for a range is a mean over photon energy.", "The lowest plasmon is taken as the first energy at which ε₁ rises through zero with an ε₂ under 2, or under 5 if that zero is sharp. The strongest peak of energy loss can lie far higher. Over 8 eV ε₁ often grazes zero, so the plasmon can be many eV wide, and another zero could have counted. Its energy hasn't been tested against measurement."], "values": {"unscreened_plasma_energy_of_free_electrons_eV": 5.07, "least_unscreened_plasma_energy_over_polarisations_eV": 4.66, "polarisation_of_plasmon_and_onset": "across c", "lowest_plasmon_eV": 11.56, "interband_onset_eV": null, "reflectance_percent": {"450 nm": 71, "550 nm": 78, "633 nm": 78, "650 nm": 78}, "permittivity_at_633_nm": {"ε1": -21, "ε2": 16}, "interband_ε2": {"0.5 eV": 113, "0.75 eV": 61, "1 eV": 43, "1.25 eV": 37, "1.5 eV": 33, "2 eV": 15, "3 eV": 5.8, "5 eV": 4.1}, "plasmonic_quality_−ε1/ε2_at_633_nm": 1.3, "colour_CIELAB": {"L*": 91, "a*": -3, "b*": 5, "C*": 6}, "sunlight_absorbed_by_an_opaque_piece_percent": 24, "daylight_through_a_10_nm_film_percent": 27, "width_of_hyperbolic_range_eV": 0.0, "absorption_of_a_small_sphere_in_water_um2_per_um3": {"400 to 700 nm": 20, "700 to 1350 nm": 3.0}, "mean_interband_ε2_from_800_to_2500_nm": 51}, "structure": {"cell": {"a": 5.62, "c": 5.949}, "sites": [["Ca", "2d", "1/3", "2/3", 0.1387], ["Pd", "1a", 0, 0, 0], ["Zn", "6i", 0.1749, 0.8251, 0.6641]], "relaxed_in": "r²SCAN", "starting_structure": "a calculated one from the Alexandria database"}, "ground_state": {"method": "r²SCAN", "program": "dft", "energy_above_hull_meV_per_atom": 41, "magnetic_order": "none"}, "notes_on_the_results": {"notes": ["The free electrons' plasma energy is 5.07 eV (5.3 across c and 4.7 along c). The plasmon is given for light polarised across c, where the crystal conducts best. With the transitions between bands, the lowest plasmon lies at 11.56 eV, where that polarisation's ε₁ rises through zero and ε₂, with the free electrons' part, is 0.80.", "For light polarised across c, the ε₂ of the transitions between bands is already over 1 at 0.3 eV, the lowest energy that is looked at, so no onset is given. A clear window, in which it stays under 1 just above the plasmon, is looked for only where the plasmon lies under 5 eV.", "At 633 nm, depending on the polarisation, it reflects 75% across c and 85% along c, a contrast of 9 points by the unrounded values.", "The absorption of a small sphere of it in water has no strong, clear peak between 0.5 and 5 eV, but rises to 130 μm² per μm³ by 5 eV. The sphere's plasmon needs ε₁ near −3.5 and a small ε₂."]}, "run_times": {"this_property": ["r²SCAN single point with independent-particle optics (9 atoms, 486 k-points, 121 bands, k·p interpolation between the k-points): 76 s on 4 vCPUs (AMD EPYC)."]}}